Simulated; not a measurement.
{"formula": "Mo2CoRh", "space_group": "Pmmm", "property": "electric field gradients and quadrupole couplings", "method": {"name": "r²SCAN", "program": "dft", "known_error": "In our tests on 74 crystals, none a known magnet or with a U, 83 quadrupole couplings lay typically 10% from the measured ones, but small ones can be far off, and in four salts with nearly degenerate d orbitals Fe's Mössbauer splittings were mostly 1.6 to 3 times too large."}, "notes": ["The gradients are for atoms at rest. Vzz is the tensor's principal value of largest size. A coupling is the size of eQVzz/h, for the isotope's tabulated quadrupole moment Q (Stone, IAEA, INDC(NDS)-0833, 2021).", "The gradients are those of the magnetic state, whose order, uneven filling of the orbitals or slight distortion can give a site a gradient or an asymmetry that the structure's symmetry forbids. Where it makes a site's atoms differ, the largest is given. An NQR line leaves out the hyperfine field of that order, which would split it.", "The remaining notes are on the crystal's structure and ground state.", "r²SCAN puts the magnetic metals Cr, Fe and Co too low in energy beside many of their compounds, so one that has been made can seem unstable, most of all where that element is among its competing phases.", "r²SCAN can give a metal moments that are too large, or that the real one lacks, and can choose the wrong order."], "caution": "Some of these results are doubtful; see the notes after them.", "structure": {"cell": {"a": 2.711, "b": 3.789, "c": 5.385}, "sites": [["Mo", "2q", 0, 0, 0.2393], ["Co", "1f", 0.5, 0.5, 0], ["Rh", "1h", 0.5, 0.5, 0.5]], "relaxed_in": "r²SCAN", "starting_structure": "a calculated one from the Alexandria database"}, "values": {"sites": {"Mo": {"Vzz_1e21_V_per_m2": 1.0, "asymmetry": 0.08, "isotope": "95Mo", "quadrupole_coupling_size_MHz": 0.531, "highest_NQR_line_MHz": 0.159}, "Co": {"Vzz_1e21_V_per_m2": 2.28, "asymmetry": 0.18, "Vzz_axis": "along b", "isotope": "59Co", "quadrupole_coupling_size_MHz": 23.1, "highest_NQR_line_MHz": 4.94}, "Rh": {"Vzz_1e21_V_per_m2": 1.22, "asymmetry": 0.71}}}, "ground_state": {"method": "r²SCAN", "program": "dft", "energy_above_hull_meV_per_atom": 81, "magnetic_order": "antiferromagnetic"}, "notes_on_the_results": {"notes": ["By Löwdin's projections, Co's d orbitals hold 7.72 electrons, and dxy + dx²−y² − (dxz + dyz)/2 − dz² is +0.16, with z along the axis of Vzz. These counts move charge from anions to cations, so they compare only between sites with like neighbours, and to about 0.03 electron. A positive imbalance makes Vzz more positive, but uneven p orbitals, which aren't counted, often outweigh it.", "At Mo and Rh, a coarser mesh of k-points may change the gradient by up to a quarter, or by 0.04 × 10²¹ V/m² where it is small."]}, "run_times": {"this_property": ["r²SCAN single point with electric field gradients, 2 runs (8 atoms, spin-polarised): 48 s (1,632 k-points) and 2.5 min (3,630 k-points) on 16 vCPUs (Intel Xeon).", "r²SCAN single point (8 atoms, 864 k-points, spin-polarised): 34 s on 16 vCPUs (Intel Xeon).", "Together these used 62 vCPU-minutes."]}}